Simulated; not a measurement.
{"material": "Fm-3m Rh₂P(110) on Pm-3m YMg(110)", "family": "joints between two conductors", "design": {"substrate": "YMg", "film": "Rh2P", "fit": 1}, "method": "One abrupt interface between two stoichiometric slabs in vacuum, at 0 K, with the film strained to the substrate. Indices are on the axes of each space group's standard setting. Each crystal was relaxed beforehand in r²SCAN+rVV10 in VASP. The learned potential PET-MAD ranked its faces and endings, and with D3 chose the arrangement, and but for magnetic metals and some other magnets set the film's thinning and inner displacements and each slab's far face, which DFT holds as they are. r²SCAN+rVV10 in our DFT code (PAW, 480 eV, dipole correction) relaxed up to 6 Å on each side of the interface, and the same atoms of each slab alone, for up to three pairs of endings. The values are those of the pair with the highest work of separation less the cost of its two cuts, which is the potential's less what the bare slabs gain in DFT.", "check_against_measurements": {"summary": "The works were compared with published values for 30 pairs. The 6 pairs of solid elements, whose values rest on estimated surface energies, were 0.27 J/m² off (root mean square), but the 24 of a metal on a carbide, nitride or boride, mostly measured as liquid drops and then raised by 28% (the median by which the solid metals' calculated surface energies exceed their liquids' measured surface tensions), were 1.3 J/m² too high on average, and their differences hardly beat predicting none (1.15 against 1.26 J/m²). The work functions of 41 faces, nearly all of elements, were 0.31 eV off, and 0.11 eV too low on average. Works between other compounds, and the distance, are unchecked. About a fifth of the library was added after this comparison: most of its magnets, ordered alloys and semimetals, every crystal of over 24 atoms, and those with Pr, Nd or a noble gas.", "properties": {"work of separation": {"bar": "missed, with an error in a change of 1.18 J/m², against a bar of 0.45 and 1.44 for predicting no change", "least_change_taken_as_resolved": "1.45 J/m²"}, "contact potential": {"bar": "missed, with an error in a change of 0.41 eV, against a bar of 0.30 and 0.82 for predicting no change", "least_change_taken_as_resolved": "0.45 eV"}}}, "warnings": ["Nothing tests how far the two crystals would react in time, or whether this interface could be grown. Other faces, endings or oxygen contents can give very different values."], "substrate": {"formula": "YMg", "space_group": "Pm-3m", "lattice_lengths_A": [3.802, 3.802, 3.802], "face": "(110)", "cells_in_the_ending": 1, "outer_planes_before_relaxing": "YMg, YMg at 2.7 Å", "on_the_relaxed_bare_face": "each element's outermost atom lies at a depth of 0.0 Å for Mg and 0.3 Å for Y", "bare_work_function_eV": 3.77}, "film": {"formula": "Rh2P", "space_group": "Fm-3m", "lattice_lengths_A": [5.498, 5.498, 5.498], "face": "(110)", "cells_in_the_ending": 1, "outer_planes_before_relaxing": "Rh₂P, Rh₂P at 1.9 Å", "on_the_relaxed_bare_face": "each element's outermost atom lies at a depth of 0.0 Å for Rh and 0.0 Å for P", "note": "The lattice lengths are the unstrained crystal's, and the bare levels the strained film's.", "bare_work_function_eV": 4.9}, "fit": "1 cell of Rh₂P(110) on 1 of YMg(110), with [1-10] along [001], in 20.4 Å² and 28 atoms; the film is strained by −2.2% and −2.2% in the plane and +2.2% along its normal", "values": {"work_of_separation_J_per_m2": 3.74, "shortest_distance_across_A": 2.77, "contact_potential_eV": 1.13}, "standard_errors": {}, "definitions": {"work_of_separation_J_per_m2": "The energy to part the interface into two relaxed slabs, with the film still strained.", "shortest_distance_across_A": "The shortest distance between an atom of the substrate and one of the film.", "contact_potential_eV": "The film's work function less the substrate's, on the bare faces that join."}, "search": ["the learned potential PET-MAD, with D3's dispersion, relaxed 32 placings, and has a work of separation of 3.86 J/m² for this one", "YMg ends, before relaxing and in one cell of its face, in YMg, YMg at 2.7 Å", "Rh₂P ends, before relaxing and in one cell of its face, in Rh₂P, Rh₂P at 1.9 Å"], "other_endings": [], "bonding": "shortest distance across 2.77 Å (Rh–Mg, the film's atom first); contacts within 1.17 times their covalent radii and 0.7 Å of both atoms' shortest: Rh–Mg 9.8 per nm² at 2.77 Å, Rh–Y 19.6 per nm² at 2.90 Å, P–Y 9.8 per nm² at 3.16 Å", "structure": {"cell_A": [[3.802, 0.0, 0.0], [0.0, 5.377, 0.0], [0.0, 0.0, 35.84]], "symbols": "Y Mg Y Mg Y Mg Y Mg Y Mg Rh Rh P Rh Rh P Rh Rh P Rh Rh P Rh Rh P Rh Rh P", "substrate_atoms": 10, "positions_from_the_learned_potential_A": [[3.8, 5.37, 6.68], [1.9, 2.68, 6.52], [3.8, 2.69, 9.19], [1.9, 5.38, 9.27], [0.0, 0.0, 11.9], [1.9, 2.69, 11.9], [0.0, 2.7, 14.46], [1.91, 0.01, 14.82], [0.01, 0.05, 17.79], [1.91, 2.74, 17.09], [0.01, 4.08, 29.32], [0.01, 1.43, 29.32], [1.91, 0.07, 29.3], [1.91, 1.41, 27.36], [1.91, 4.1, 27.36], [0.01, 2.75, 27.4], [0.01, 4.09, 25.41], [0.01, 1.42, 25.41], [1.91, 0.07, 25.4], [1.91, 1.4, 23.44], [1.91, 4.1, 23.44], [0.01, 2.75, 23.42], [0.01, 4.09, 21.46], [0.01, 1.41, 21.46], [1.91, 0.06, 21.48], [1.92, 1.42, 19.5], [1.92, 4.07, 19.5], [0.01, 2.75, 19.42]], "relaxed_positions_A": [[3.8, 5.37, 6.68], [1.9, 2.68, 6.52], [3.8, 2.69, 9.19], [1.9, 5.38, 9.27], [0.0, 0.0, 11.9], [1.9, 2.69, 11.9], [0.0, 2.7, 14.48], [1.9, 0.01, 14.84], [0.01, 0.05, 17.83], [1.91, 2.74, 17.1], [0.01, 4.07, 29.39], [0.01, 1.42, 29.39], [1.91, 0.06, 29.36], [1.91, 1.39, 27.43], [1.91, 4.09, 27.43], [0.01, 2.74, 27.46], [0.01, 4.08, 25.48], [0.01, 1.41, 25.48], [1.91, 0.05, 25.47], [1.91, 1.39, 23.49], [1.91, 4.09, 23.49], [0.01, 2.74, 23.47], [0.01, 4.08, 21.49], [0.01, 1.4, 21.49], [1.91, 0.05, 21.53], [1.91, 1.42, 19.54], [1.91, 4.06, 19.54], [0.01, 2.74, 19.49]], "largest_force_eV_per_A": 0.029}, "run_times": ["structure search with the learned potential PET-MAD and D3 (28 atoms): 85 s on 16 vCPUs (AMD EPYC).", "r²SCAN+rVV10 relaxation of a slab in our DFT code, 3 runs (10 to 28 atoms): 20 to 67 s each on 16 vCPUs (AMD EPYC, Intel Xeon).", "r²SCAN+rVV10 single point of a slab in our DFT code, 3 runs (10 to 28 atoms): 9 to 51 s each on 16 vCPUs (AMD EPYC, Intel Xeon)."]}